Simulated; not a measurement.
{"formula": "RbCuUSe3", "space_group": "Cmcm", "property": "refractive index and optical absorption", "method": {"name": "r²SCAN+rVV10 by independent particles, moved to HSE06's gap, without excitons, local fields, phonons or spin–orbit coupling", "program": "dft", "known_error": "In our test on PbTe, whose gap spin–orbit coupling nearly closes, this method falsely made it a solar cell of 28% efficiency."}, "notes": ["Spin–orbit coupling, which is left out, splits a partly filled f shell, and may change the gap and this spectrum markedly.", "The onsets share the error of HSE06's gap. We have no test on such magnets, and in our tests on four magnetic dioxides of actinides HSE06 missed the measured gap by 0.3 eV on average.", "Coordinates of k are in the reciprocal axes of the conventional cell.", "The remaining notes are on the crystal's structure and ground state.", "A partly filled 5f shell has several states in r²SCAN, and a calculation can end in one that is up to 0.1 eV per atom above the lowest, with another gap and another ranking of the magnetic orders.", "The ground state's moments on uranium are the spins alone, without the orbital moments that spin–orbit coupling brings. The real moments on uranium, and their order, may be quite different, or they may vanish.", "r²SCAN puts the filled 5f levels of uranium too high and the empty ones too low, so the real gap may be much wider than r²SCAN's.", "With spin–orbit coupling a gap in r²SCAN+rVV10 is usually too narrow, so it needn't be nearer the real one than the gap without.", "r²SCAN+rVV10 can choose the wrong magnetic order, or give one to a crystal that really has none."], "caution": "Some of these results are doubtful; see the notes after them.", "structure": {"cell": {"a": 4.103, "b": 14.897, "c": 10.718}, "sites": [["Rb", "4c", 0, 0.2572, 0.25], ["Cu", "4c", 0, 0.5353, 0.25], ["U", "4a", 0, 0, 0], ["Se", "4c", 0, 0.9402, 0.25], ["Se", "8f", 0, 0.3745, 0.5621]], "relaxed_in": "r²SCAN+rVV10", "starting_structure": "a calculated one from the Open Quantum Materials Database"}, "values": {"refractive_index_at_long_wavelengths": 2.41, "electronic_permittivity": 5.82, "refractive_index_at_589_nm": 2.66, "refractive_index_at_589_nm_by_polarisation": {"along a": 2.72, "along b": 2.31, "along c": 2.92}, "birefringence_at_long_wavelengths": 0.345, "birefringence_at_589_nm": 0.614, "abbe_number": null, "onset_of_direct_absorption_at_1_per_μm_eV": 2.34, "onset_above_band_gap_eV": 0.25, "onset_of_direct_absorption_at_10_per_μm_eV": 2.44, "direct_absorption_at_589_nm_per_μm": 0, "efficiency_of_an_ideal_solar_cell_0.5_μm_thick_by_direct_absorption_percent": 14.1}, "ground_state": {"method": "r²SCAN+rVV10", "program": "dft", "energy_above_hull_meV_per_atom": 0, "magnetic_order": "ferromagnetic", "kind_of_order_is_decided_in_this_method": false}, "notes_on_the_results": {"notes": ["Spin–orbit coupling takes much of r²SCAN+rVV10's gap, so this spectrum, which lacks it, may be far from the real one.", "Every transition is moved up by 1.60 eV, which makes the least direct gap 2.22 eV, as in HSE06. The band gap in HSE06 is 2.09 eV, and without phonons nothing is absorbed between the two.", "The transition across r²SCAN+rVV10's least direct gap, at a point near k = (0.33, 1, 0), is forbidden or nearly so: its Kane energy 2|p|²/m is under 0.01 eV. The first transition at that point whose mean Kane energy is 1 eV or more lies 2.32 eV higher.", "Some polarisation reaches 1 per μm at 2.33 eV, and at 2.45 eV all of them do, a spread of 0.13 eV. By axis, it is first reached at 2.38 eV along a, 2.45 eV along b and 2.33 eV along c.", "Up to 9 eV, the mean ε₂, smoothed by 0.1 eV, has peaks of 2.4 at 2.6 eV, 4.9 at 4.6 eV, 6.2 at 5.9 eV and 5.5 at 7.4 eV.", "The mean index rises by 0.1340 from 656 to 486 nm, for an Abbe number of 12.4, which doesn't count, since the crystal absorbs at or near those wavelengths.", "Sunlight (AM1.5G) offers 12.7 mA/cm² above the band gap of 2.09 eV, of which a film 500 nm thick on a mirror, with no reflection at its front, absorbs 8.6 by direct transitions. With only the radiative loss of a perfect absorber with that gap, a film's efficiency would be 14.1%. That is as uncertain as the absorption near the edge.", "The shift exceeds the gap that it corrects, so the strength of the absorption near the edge is uncertain. Where that absorption is strong, the index is uncertain too, even at long wavelengths. In a magnet one shift for all transitions is crude, and those within an ion's own shell, which colour many such crystals, are missing. With uranium, spin–orbit coupling could lower the edge by anything from almost nothing to about 1.2 eV, and no value from this spectrum is corrected for that. If p, d or f levels of uranium form a band edge, spin–orbit coupling mixes them, which can brighten a weak or forbidden transition, though not one that parity forbids, and can shrink the spread between polarisations. r²SCAN+rVV10 misplaces the f levels of uranium, so the transitions from or to them are unreliable.", "The remaining notes are on the crystal's structure and ground state.", "The magnetic order is undecided, since the lowest states are too close to rank with confidence."]}, "run_times": {"this_property": ["HSE06 single point with band energies, 2 runs (12 atoms, 24 k-points, bands at 5 k-points, spin-polarised): 12 to 19 min each on 16 vCPUs.", "PBEsol+U single point, with its SCF unconverged (12 atoms, 10 k-points, spin-polarised): 74 s on 4 vCPUs (Intel Xeon).", "PBEsol+U single point, 2 runs (12 atoms, 10 k-points, spin-polarised): 18 s to 4.9 min each on 4 vCPUs (Intel Xeon).", "PBEsol+U search for the lowest filling of the orbitals (12 atoms, 10 k-points, spin-polarised, light settings): 8.1 min on 4 vCPUs (Intel Xeon).", "r²SCAN+rVV10 single point with independent-particle optics, 2 runs (12 atoms, 120 k-points, spin-polarised): 2.9 min (1 k-point for the optics, 43 empty bands) and 13 min (83 empty bands, k·p interpolation between the k-points) on 16 vCPUs.", "Together these used 13 vCPU-hours."]}}